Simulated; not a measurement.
{"material": "amorphous Ge₃₁As₁₈Se₂₇Te₂₄", "family": "selector and phase-change alloys", "design": {"base": "Te", "second": "Ge", "second_percent": 31, "third": "Se", "third_percent": 27, "fourth": "As", "fourth_percent": 18}, "nominal_atomic_percent": {"As": 18.0, "Ge": 31.0, "Se": 27.0, "Te": 24.0}, "method": "One cell of this glass, which learned potentials quenched from the melt and DFT then relaxed. One cell's values scatter about the glass's. The melts were cooled under a load, which was chosen to bring six trial glasses near their measured densities. So fast a quench leaves more disorder than a real glass has, and the composition may really crystallise or unmix. VASP then calculated the cells in r²SCAN+rVV10 at one k-point, without spin. A cell counts as relaxed if no force is over 0.15 eV/Å. A learned potential proposes how the ions follow a strain or a field, and directions in which it slides are pinned. That can leave one cell's modulus a fifth too high. The moduli are Voigt's averages, an upper bound. Neighbours are counted within 0.4 Å of the sum of their covalent radii but not across four-membered rings, and their means are over the atoms. The mean bond length averages each kind of bond's median. The formation energy is from the elements' crystals and molecules, whose runs had their own cutoff and k-meshes, with no correction. The electrons' responses are plain r²SCAN's. The spectrum is of independent electrons on a finer mesh, with the empty bands raised by HSE06's shift. Tauc's line is fitted where α is 100,000 to 400,000 per cm. The index is at 1550 nm, from that spectrum alone. The index leaves out the defects' absorption, below the Tauc gap or under 0.25 eV in r²SCAN. A nearly gapless cell's index can be a fifth from the others'.", "check_against_measurements": {"summary": "Against measurements on chalcogenide films and glasses, this method's mean error, and its root-mean-square error in a change, were: density 3% low and 4% (32 cases, and 1 with no value); Young's modulus 14% low and 20% (32 cases); index 7% high and 11% (18 cases); dielectric constant κ 4% high and 24% (8 cases, and 2 with no value); Tauc gap 22% low and 29% (27 cases). Over amorphous materials of all sorts, they were 1% high and 2% for 50 bond lengths, and 1% high and 13% for 53 coordination numbers. Between like materials the Tauc gap did no better than predicting no change. There were too few cases to judge dielectric constant κ. No formation energy or thermal conductivity was compared.", "properties": {"density": {"bar": "met", "least_change_taken_as_resolved": "10%"}, "Young's modulus": {"bar": "missed, with an error in a change of 20%, against a bar of 13% and 44% for predicting no change", "least_change_taken_as_resolved": "22%"}, "refractive index": {"bar": "missed, with an error in a change of 11%, against a bar of 3.5% and 22% for predicting no change", "least_change_taken_as_resolved": "13%"}, "mean bond length": {"bar": "missed, with an error in a change of 2.7% among films, against a bar of 2% and 22% for predicting no change", "least_change_taken_as_resolved": "4%"}, "mean coordination number": {"bar": "missed, with an error in a change of 13% (15% among films), against a bar of 10% and 69% for predicting no change", "least_change_taken_as_resolved": "17%"}}, "failed": {"Tauc gap, between like materials": "an error in a change of 29%, against a bar of 9% and 24% for predicting no change"}}, "atoms_in_the_cell": {"As": 18, "Ge": 31, "Se": 27, "Te": 24}, "density_g_per_cm3": 5.012, "youngs_modulus_gpa": 27.224, "mean_coordination": 2.78, "mean_bond_length_angstrom": 2.524, "formation_energy_ev_per_atom": -0.03, "static_dielectric_constant": 16.958, "refractive_index": 3.827, "tauc_gap_ev": 0.733, "bulk_modulus_gpa": 18.218, "shear_modulus_gpa": 10.881, "electronic_dielectric_constant": 11.775, "hse06_gap_between_levels_at_gamma_ev": 0.712, "failures": [], "structure_from_the_learned_potential": {"cubic_cell_side_angstrom": 14.247, "positions_angstrom": {"As": [[5.293, 10.615, 10.776], [0.388, 1.92, 10.441], [8.854, 0.146, 6.479], [11.146, 3.392, 8.877], [3.269, 11.716, 11.629], [3.598, 13.721, 10.195], [10.244, 7.893, 14.148], [5.758, 0.732, 3.258], [3.849, 1.013, 12.124], [9.974, 3.776, 1.478], [11.624, 3.122, 11.366], [6.54, 2.173, 5.121], [4.196, 2.918, 4.983], [12.811, 11.873, 2.06], [12.502, 5.455, 11.654], [5.641, 4.56, 11.517], [14.021, 5.795, 9.679], [3.659, 1.18, 6.661]], "Ge": [[1.909, 4.925, 5.41], [14.0, 2.604, 3.821], [10.681, 13.601, 8.009], [12.932, 7.957, 9.02], [13.71, 11.618, 8.304], [8.603, 1.588, 12.828], [11.806, 14.171, 2.155], [1.197, 13.961, 9.678], [9.095, 7.728, 8.112], [8.266, 5.515, 4.5], [1.54, 1.624, 12.602], [3.077, 4.555, 11.294], [7.671, 4.696, 1.035], [2.6, 0.96, 1.664], [10.035, 12.246, 13.758], [4.178, 13.201, 13.351], [6.607, 10.989, 12.805], [7.771, 1.612, 10.444], [3.163, 10.473, 3.209], [6.344, 8.933, 6.141], [3.864, 14.074, 4.626], [11.216, 5.921, 1.032], [3.948, 8.502, 13.497], [2.373, 8.528, 5.798], [6.849, 12.635, 3.576], [10.756, 7.239, 11.778], [9.988, 1.293, 4.557], [7.321, 8.311, 2.577], [9.896, 3.726, 3.964], [9.501, 12.689, 10.095], [2.6, 6.983, 2.27]], "Se": [[9.637, 3.879, 12.42], [1.228, 10.34, 4.827], [6.405, 4.979, 3.081], [5.266, 10.109, 0.411], [12.38, 0.615, 4.449], [0.697, 6.825, 6.091], [3.075, 12.861, 1.131], [0.796, 2.961, 6.098], [9.355, 7.42, 3.645], [11.955, 9.09, 10.886], [13.761, 12.463, 10.539], [5.76, 2.852, 9.856], [1.632, 14.232, 3.718], [11.699, 11.637, 7.056], [2.076, 4.778, 2.98], [5.002, 8.266, 11.374], [4.165, 6.489, 0.501], [6.006, 0.853, 7.067], [4.057, 4.896, 6.384], [2.325, 3.027, 9.562], [8.443, 12.332, 5.429], [8.869, 2.804, 8.605], [0.469, 0.371, 0.144], [7.294, 13.613, 9.717], [13.193, 5.473, 13.945], [3.954, 7.992, 3.982], [0.455, 9.433, 8.398]], "Te": [[12.201, 4.575, 4.781], [12.865, 6.622, 2.947], [4.121, 8.74, 7.687], [6.754, 13.37, 13.757], [1.187, 13.189, 7.2], [9.0, 10.36, 12.06], [5.98, 3.211, 13.822], [8.693, 10.627, 1.944], [12.5, 11.149, 13.85], [10.721, 0.032, 11.861], [1.913, 3.992, 13.528], [7.726, 7.161, 14.217], [7.801, 9.931, 8.215], [9.207, 0.263, 2.265], [12.455, 1.308, 7.919], [1.357, 8.697, 13.158], [8.917, 6.259, 10.257], [4.778, 11.639, 5.153], [0.826, 8.868, 1.599], [7.236, 6.235, 6.843], [2.107, 6.827, 10.305], [11.023, 10.57, 3.434], [12.583, 1.892, 0.592], [11.396, 7.687, 6.927]]}}, "structure_relaxed_by_dft": {"cubic_cell_side_angstrom": 14.283, "positions_angstrom": {"As": [[5.348, 10.686, 10.763], [0.377, 1.979, 10.32], [8.861, 0.195, 6.56], [11.154, 3.615, 8.94], [3.228, 11.729, 11.461], [3.62, 13.834, 10.153], [10.22, 7.905, 14.263], [5.778, 0.735, 3.265], [3.783, 0.994, 12.158], [9.956, 3.788, 1.549], [11.72, 3.196, 11.388], [6.58, 2.126, 5.184], [4.281, 2.956, 4.937], [12.913, 11.866, 2.034], [12.641, 5.486, 11.778], [5.71, 4.538, 11.603], [14.1, 5.822, 9.661], [3.643, 1.238, 6.612]], "Ge": [[1.947, 4.97, 5.301], [14.141, 2.451, 3.744], [10.756, 13.874, 8.123], [12.982, 7.995, 9.071], [13.678, 11.693, 8.27], [8.687, 1.543, 12.949], [11.8, 14.15, 2.196], [1.195, 14.037, 9.612], [9.104, 7.694, 8.19], [8.279, 5.474, 4.612], [1.444, 1.613, 12.523], [3.112, 4.563, 11.282], [7.669, 4.743, 1.1], [2.582, 0.841, 1.522], [9.987, 12.253, 13.88], [4.035, 13.145, 13.302], [6.557, 11.03, 12.882], [7.865, 1.57, 10.552], [3.228, 10.55, 3.21], [6.366, 8.7, 6.095], [3.867, 14.129, 4.594], [11.188, 5.91, 1.102], [3.94, 8.522, 13.432], [2.385, 8.536, 5.715], [6.833, 12.615, 3.634], [10.815, 7.199, 11.892], [10.071, 1.312, 4.694], [7.314, 8.394, 2.719], [9.951, 3.729, 4.03], [9.664, 12.65, 10.092], [2.605, 7.042, 2.168]], "Se": [[9.716, 3.873, 12.504], [1.204, 10.328, 4.749], [6.416, 4.98, 3.152], [5.194, 10.101, 0.407], [12.459, 0.561, 4.489], [0.709, 6.844, 6.02], [2.782, 12.735, 0.947], [0.909, 2.972, 6.017], [9.285, 7.468, 3.847], [11.991, 9.065, 10.958], [13.773, 12.573, 10.492], [5.789, 2.777, 10.008], [1.629, 14.271, 3.638], [11.672, 11.84, 7.066], [2.085, 4.819, 2.882], [5.085, 8.331, 11.341], [4.139, 6.478, 0.402], [5.983, 0.83, 7.123], [4.08, 4.963, 6.319], [2.418, 3.008, 9.537], [8.548, 12.42, 5.435], [8.915, 2.802, 8.684], [0.36, 0.382, 0.064], [7.423, 13.619, 9.806], [13.211, 5.481, 14.121], [3.982, 8.036, 3.901], [0.411, 9.501, 8.383]], "Te": [[12.328, 4.491, 4.789], [12.776, 6.623, 3.06], [4.107, 8.752, 7.63], [6.607, 13.406, 13.852], [1.188, 13.196, 7.155], [8.936, 10.324, 12.26], [5.987, 3.247, 13.947], [8.755, 10.641, 2.283], [12.477, 11.219, 13.859], [10.738, 14.241, 12.014], [1.84, 3.999, 13.454], [7.726, 7.177, 0.011], [7.804, 9.894, 8.056], [9.208, 0.308, 2.378], [12.431, 1.665, 7.692], [1.358, 8.763, 13.083], [8.995, 6.197, 10.329], [4.712, 11.741, 5.298], [0.922, 8.993, 1.515], [7.274, 6.123, 7.006], [2.147, 6.827, 10.217], [11.33, 10.368, 3.418], [12.558, 1.89, 0.658], [11.416, 7.754, 6.998]]}}, "run_times": ["melt and quench on a learned NEP in LAMMPS, and an anneal on PET-MAD-S 1.6, 6 runs (100 atoms): 988 to 1,171 s each on 4 vCPUs (AMD EPYC).", "r²SCAN+rVV10 relaxation in VASP, 6 runs (100 atoms): 268 to 1,312 s each on 16 vCPUs (AMD EPYC, Intel Xeon).", "r²SCAN response to a field in VASP, 4 runs (100 atoms): 1,253 to 4,115 s each on 16 vCPUs (AMD EPYC, Intel Xeon).", "r²SCAN+rVV10 force constants in VASP, 4 runs (100 atoms): 514 to 703 s each on 16 vCPUs (AMD EPYC, Intel Xeon).", "r²SCAN+rVV10 elastic constants in VASP, 6 runs (100 atoms): 662 to 1,943 s each on 16 vCPUs (AMD EPYC, Intel Xeon).", "HSE06 levels in VASP, 4 runs (100 atoms): 141 to 266 s each on 16 vCPUs (AMD EPYC, Intel Xeon).", "r²SCAN optical spectrum in VASP, 4 runs (100 atoms): 523 to 840 s each on 16 vCPUs (AMD EPYC)."]}